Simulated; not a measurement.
{"formula": "Rb2Cd2InCl7", "space_group": "I4/mmm", "property": "band gap", "method": {"name": "HSE06, without phonons or spin–orbit coupling, but for the values that name the coupling", "program": "dft", "known_error": "In our tests on 31 oxides and halides of Zn, Cd, Ga, In, Ge, Sn or Sb, HSE06's gap was nearly always narrower than the measured one, by 0.55 eV on average."}, "notes": ["HSE06's band edges were sought on its k-mesh, at points where the ground state's bands lie at or near their edges, and where its own levels pointed to a narrower gap. So a place that symmetry doesn't fix is usually taken from those bands, and is only rough.", "Coordinates of k are in the reciprocal axes of the conventional cell."], "values": {"band_gap_eV": 3.56, "gap_type": "indirect", "valence_top_at": "zone-boundary point k = (0.5, 0, 0.5)", "conduction_bottom_at": "Γ", "least_direct_gap_eV": 4.07, "least_direct_gap_at": "near k = (0, 0, 0.67)", "band_gap_with_spin_orbit_eV": 3.56}, "structure": {"cell": {"a": 5.165, "c": 26.176}, "sites": [["Rb", "4e", 0, 0, 0.1794], ["Cd", "4e", 0, 0, 0.4], ["In", "2a", 0, 0, 0], ["Cl", "2b", 0, 0, 0.5], ["Cl", "4e", 0, 0, 0.3023], ["Cl", "8g", 0, 0.5, 0.094]], "relaxed_in": "r²SCAN+rVV10", "starting_structure": "a calculated one from the Alexandria database"}, "ground_state": {"method": "r²SCAN+rVV10", "program": "dft", "energy_above_hull_meV_per_atom": 46, "band_gap_eV": 2.98, "magnetic_order": "none"}, "notes_on_the_results": {"notes": ["Spin–orbit coupling doesn't change the gap in r²SCAN on this structure, and so is taken not to change HSE06's."]}, "run_times": {"this_property": ["HSE06 single point with band energies (12 atoms, 25 k-points, bands at 5 k-points): 23 s on 16 vCPUs (Intel Xeon).", "r²SCAN single point, 2 runs (12 atoms): 5 s (25 k-points) and 21 s (100 k-points) on 4 vCPUs (Intel Xeon).", "r²SCAN single point with band energies, 3 runs (12 atoms, 25 k-points): from 7 s (bands at 19 k-points) to 14 s (bands at 6 k-points) on 4 vCPUs (Intel Xeon), summing to 30 s.", "r²SCAN+SOC single point with band energies (12 atoms, 25 k-points, with a search for the band edges over many further k-points): 11 s on 16 vCPUs (Intel Xeon).", "Together these used 13 vCPU-minutes.", "Of these, the runs added for a study of the band edges with spin–orbit coupling (methods run: r²SCAN, r²SCAN+SOC) used 6.7 vCPU-minutes.", "A calculation may also rest on runs that weren't added for it."]}}